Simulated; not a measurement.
{"property": "hyperfine couplings of a paramagnetic defect, as ESR and ENDOR would see them", "host": "silicon", "formula": "Si", "defect": "vanadium (V, which isn't a vacancy) on a site of Si", "symbol": "V_Si", "charge": -1, "spin_S": "1", "method": "Every coupling is calculated by DFT, and not measured, in the plane-wave PAW program VASP 6.6.1 (a patched build), with the tensors as in Szász, Hornos, Marsman and Gali (Phys. Rev. B 88, 075202). Each is under its method's name: the screened hybrid HSE06; DD-PBE0, an unscreened hybrid with a share of 1/ε∞ = 0.089 of exact exchange (with ε∞ from HSE06 in our DFT code); the meta-GGA r²SCAN; or the GGA PBEsol. With less exact exchange a trapped carrier tends to spread further. The cell has 216 sites, on r²SCAN's lattice from our DFT code, with the Γ point alone, a cutoff of 400 eV and the PAW files Si_GW and V_pv. The starting structure and the spin came from an earlier search over sites, shapes and spins, in r²SCAN and HSE06 in our DFT code. HSE06 relaxed it at that spin, aiming at forces under 0.05 eV/Å. Each method was then made self-consistent at that one structure and spin, from HSE06's orbitals. To show the one k-point's error, which is probably smaller in the hybrids, PBEsol was also run on a 2×2×2 Monkhorst–Pack mesh. The contact term includes VASP's perturbative term for the core's polarisation at V, which VASP finds with a GGA's potential in every method. It leaves out the frozen core's polarisation at Si. No zero-field splitting is given, since this method can't give one for spins on heavier atoms or on separate anions. The calculation is scalar-relativistic, with no spin–orbit coupling, and so has no g shift and no orbital term. It has no vibrations either. Nuclear spins, moments and abundances are from EasySpin's table, after Stone (IAEA INDC(NDS)-0658 and 0650). For V the quadrupole moment is from Stone's later table (INDC(NDS)-0833).", "lab_check": "For transition-metal guests' own nuclei, the method missed its check against 28 measured couplings: HSE06's median error in a coupling's size was 39%, with 8 within 30%. DD-PBE0's was 39%, r²SCAN's 51% and PBEsol's 48%. Even the 16 d³ and d⁵ ions of V to Fe, which have little orbital moment, were all too small in size in HSE06, by 30 to 57%. The 5 d⁷ and d⁸ ions of Co, Ni and Cu, whose orbital term is left out, were all too large, by 15 to 216%. For nuclei other than transition-metal guests' own, the method passed its check against 73 measured couplings of 45 centres: HSE06's median error in a coupling's size was 7%, with 65 within 30%. DD-PBE0's was 7%, r²SCAN's 10% and PBEsol's 19%. HSE06's median error in 16 measured quadrupole couplings' sizes was 8%, and 58 of 71 centres had the point group of their source's model. Signs weren't checked, and many of the measured values were read from abstracts or from others' tables. Another 8 measured centres have no finished calculation.", "known_error": "In tests in HSE06 on a few centres, the largest coupling of the atom with the most spin changed by up to 7% in a cell twice as large (5 centres, in SiC, AlN, Si₃N₄ and HfO₂), by up to 3% with a higher cutoff and finer grids (9 centres), and by under 1% when relaxed further (10). In the first two of those tests, weaker couplings changed by up to 11% and 6%. All of those were at the Γ point. For five more centres in smaller cells of InGaZnO₄, In₂O₃ and ZnO, three of them at a mean-value point, the higher cutoff and finer grids changed none by over 4%. In narrower gaps the spin reaches further, and the errors are larger: for Se⁺ in Si, in PBEsol, 512 sites on a mesh changed the nearest Si's coupling by about 20%, and a weaker one by over a factor of two. Each PAW file was tested on a few small radicals or free ions, against all-electron X2C in PySCF in the same functional, with the coupling's operator by our own code. Each isotope below has VASP's error in a for the worst test with s-like spin, and for the worst with pure p or d spin, whose a comes from polarisation alone, where there was such a test. Those errors are percentages of the all-electron HSE06 value, and a positive one lies on the side away from zero. With p or d spin, much of r²SCAN's and PBEsol's difference from HSE06 in a is this error in the core's treatment, so b and the atoms' spins compare the functionals more fairly. The field gradients weren't tested in that way. Quadrupole couplings of B, Zn, Ga, Ge and In may be somewhat off. Searching 47 defects again, with three times the random moves, found a state that was over 0.1 eV lower at 5 of their 154 stable charges (3%), all in oxides.", "definitions": "Couplings are for H = S·A·I, with the state's whole spin S, and include the sign of the isotope's magnetic moment. The isotropic part a is the contact term. The axial part b is half of the dipolar principal value of largest size, so an axial tensor has a + 2b along its axis and a − b across it. At g = 2, 28.0 MHz splits a line by 1 mT. Vzz is the electric field gradient's principal value of largest size, and η is |Vxx − Vyy|/|Vzz|. In the methods other than HSE06, b and Vzz are from the principal values whose axes lie nearest to HSE06's. An atom's spin is the net spin, in electrons, of all the space that is nearer to it than to any other atom, so a vacancy's is shared among its neighbours. The parts by angular momentum are those within its PAW sphere, which misses much of a diffuse orbital and can take in some of a neighbour's. Places are in Å from the defect's middle. They and the axes are in the Cartesian frame of the primitive cell below. A small v is a vacancy.", "notes": ["Spin lies in the d shell of V. Except in high-spin d⁵ and octahedral d³, the missing orbital term can change its couplings by up to a factor of three, or even their sign."], "structure_in_HSE06": {"in_words": "One V lies on a 4-fold site of Si, with 4 Si at 2.44 to 2.45 Å.", "atoms_as_element_x_y_z_spin": ["V 0.00 0.00 0.00 2.23", "Si 1.41 1.41 1.42 -0.04", "Si -1.42 1.41 -1.41 -0.04", "Si 1.41 -1.42 -1.41 -0.04", "Si -1.41 -1.41 1.41 -0.04"]}, "spin_on_all_atoms_by_element": {"HSE06": {"Si": -0.24, "V": 2.23}, "DD-PBE0": {"Si": -0.04, "V": 2.04}, "r²SCAN": {"Si": -0.05, "V": 2.06}, "PBEsol": {"Si": 0.19, "V": 1.81}, "PBEsol on the mesh": {"Si": 0.09, "V": 1.91}}, "isotopes": {"⁵¹V": {"I": "7/2", "γ/2π_MHz/T": 11.213, "Q_barn": -0.052, "natural_abundance_percent": 99.75, "tests_on_radicals": {"with pure d spin": {"all_electron_a_in_HSE06_MHz": -278, "VASP's_error_percent": {"HSE06": 1, "PBEsol": 5}}}}, "²⁹Si": {"I": "1/2", "γ/2π_MHz/T": -8.465, "natural_abundance_percent": 4.6832, "tests_on_radicals": {"with s-like spin": {"all_electron_a_in_HSE06_MHz": -416, "VASP's_error_percent": {"HSE06": 1, "r²SCAN": -5, "PBEsol": 2}}, "with pure p spin": {"all_electron_a_in_HSE06_MHz": -145, "VASP's_error_percent": {"HSE06": 3, "r²SCAN": -15, "PBEsol": 8}}, "VASP's_error_in_b_in_HSE06_percent": -1}}}, "about_the_shells": "No symmetry was imposed on the runs. The approximate point group has those of the crystal's operations that keep the nearby atoms within 0.07 Å (0.2 Å in a flexible network, if its bonds match), and the main spins and their couplings within 15%, in HSE06 or on a mesh if one was run. Spins and tensors are averaged over it, since the supercell and its k-point often have less symmetry than the defect. Where they split like nuclei by more than that, the group found is too low. A shell is the nuclei of one element that lie about as far from the defect's middle and whose principal values match within about 5% of the largest, by symmetry or by chance. Its values are their mean, and its place, neighbours and axis are those of one of them. Only the defect's own atoms, those with the most spin and the most strongly coupled are given, and none that lies nearly as close to the defect's image in the next cell. The values are for one frozen structure, whose spin can be gathered on fewer atoms than ESR finds. A real centre that hops or tunnels between like distortions shows their average, and one on another of the host's sites may differ.", "approximate_point_group": "Td", "shells": [{"nucleus": "⁵¹V", "count": 1, "role": "the defect's own and the one with the most spin in HSE06", "place_Å": "0.00 0.00 0.00", "neighbours": "4 Si at 2.44 to 2.45 Å", "spin_on_each_atom": {"HSE06": 2.235, "DD-PBE0": 2.04, "r²SCAN": 2.055, "PBEsol": 1.815, "PBEsol on the mesh": 1.908}, "spin_in_its_sphere_in_HSE06": {"s": 0.025, "d": 2.02}, "isotropic_a_MHz": {"HSE06": -29.7, "DD-PBE0": -26.4, "PBEsol": -22.8, "PBEsol on the mesh": -25.4}, "core's_part_of_a_in_HSE06_MHz": -270, "axial_b_MHz": {"HSE06": 0.0, "DD-PBE0": 0.0, "r²SCAN": 0.0, "PBEsol": 0.0, "PBEsol on the mesh": 0.0}, "principal_values_in_HSE06_MHz": [-29.7, -29.7, -29.7], "quadrupole_coupling_eQVzz/h_MHz": {"HSE06": 0.0, "DD-PBE0": 0.0, "r²SCAN": 0.0, "PBEsol": 0.0, "PBEsol on the mesh": 0.0}}, {"nucleus": "²⁹Si", "count": 4, "place_Å": "1.41 -1.42 -1.41", "from_the_nearest_atom_with_the_most_spin_Å": 2.45, "neighbours": "3 Si at 2.34 Å and 1 V at 2.45 Å", "spin_on_each_atom": {"HSE06": -0.042, "DD-PBE0": -0.02, "r²SCAN": -0.027, "PBEsol": -0.004, "PBEsol on the mesh": -0.006}, "spin_in_its_sphere_in_HSE06": {"s": -0.011, "p": -0.032, "d": 0.007}, "isotropic_a_MHz": {"HSE06": 50.5, "DD-PBE0": 42.3, "r²SCAN": 45.5, "PBEsol": 37.3, "PBEsol on the mesh": 38.5}, "axial_b_MHz": {"HSE06": 2.66, "DD-PBE0": 2.25, "r²SCAN": 2.38, "PBEsol": 1.97, "PBEsol on the mesh": 1.97}, "principal_values_in_HSE06_MHz": [55.8, 47.8, 47.8], "axis_of_b_in_HSE06": "0.58 -0.58 -0.58"}, {"nucleus": "²⁹Si", "count": 12, "place_Å": "-2.74 -2.74 0.02", "from_the_nearest_atom_with_the_most_spin_Å": 3.88, "neighbours": "4 Si at 2.34 to 2.36 Å", "spin_on_each_atom": {"HSE06": 0.002, "DD-PBE0": 0.004, "r²SCAN": 0.006, "PBEsol": 0.006, "PBEsol on the mesh": 0.005}, "spin_in_its_sphere_in_HSE06": {"s": 0.002, "p": 0.002, "d": -0.001}, "isotropic_a_MHz": {"HSE06": -9.0, "DD-PBE0": -12.9, "r²SCAN": -14.0, "PBEsol": -17.7, "PBEsol on the mesh": -14.8}, "axial_b_MHz": {"HSE06": -0.42, "DD-PBE0": -0.38, "r²SCAN": -0.46, "PBEsol": -0.28, "PBEsol on the mesh": -0.4}, "principal_values_in_HSE06_MHz": [-9.85, -8.65, -8.52], "axis_of_b_in_HSE06": "0.68 0.68 0.25"}, {"nucleus": "²⁹Si", "count": 12, "place_Å": "1.35 4.09 4.10", "from_the_nearest_atom_with_the_most_spin_Å": 5.95, "neighbours": "4 Si at 2.35 to 2.36 Å", "spin_on_each_atom": {"HSE06": -0.004, "DD-PBE0": -0.002, "r²SCAN": -0.002, "PBEsol": 0.0, "PBEsol on the mesh": -0.001}, "spin_in_its_sphere_in_HSE06": {"s": -0.001, "p": -0.001}, "isotropic_a_MHz": {"HSE06": 2.46, "DD-PBE0": 1.65, "r²SCAN": 2.11, "PBEsol": 1.51, "PBEsol on the mesh": 1.39}, "axial_b_MHz": {"HSE06": 0.2, "DD-PBE0": 0.12, "r²SCAN": 0.12, "PBEsol": 0.08, "PBEsol on the mesh": 0.1}, "principal_values_in_HSE06_MHz": [2.86, 2.3, 2.21], "axis_of_b_in_HSE06": "0.71 0.50 0.50"}], "agreement_between_methods": {"about": "Each is against HSE06. The overlap is 1 − Σ|s − s′|/Σ(|s| + |s′|) over all atoms, and is 1 where their spins are the same. The counts and the mean are over the shells above that have a principal value of 5 MHz or more in HSE06, and the mean is of the changes' sizes, in the principal value whose axis lies nearest to that of HSE06's largest.", "DD-PBE0": {"overlap_of_the_atoms'_spins": 0.92, "shells_with_the_same_sign_of_a": "3 of 3", "same_strongest_shell": true, "mean_change_in_the_largest_principal_value_percent": 22}, "r²SCAN": {"overlap_of_the_atoms'_spins": 0.93, "shells_with_the_same_sign_of_a": "2 of 3", "same_strongest_shell": false, "mean_change_in_the_largest_principal_value_percent": 112}, "PBEsol": {"overlap_of_the_atoms'_spins": 0.82, "shells_with_the_same_sign_of_a": "3 of 3", "same_strongest_shell": true, "mean_change_in_the_largest_principal_value_percent": 45}}, "host_crystal": {"space_group": "Fd-3m", "primitive_cell_Å": ["0.0000 2.7221 -2.7221", "-2.7221 -2.7221 0.0000", "0.0000 2.7221 2.7221"], "supercell_matrix": [[-3, -6, -3], [-3, 0, 3], [-3, 0, -3]], "nearest_image_Å": 16.3}, "run_times": ["a rough start in PBEsol or PBEsol+U, an HSE06 relaxation, and the couplings in HSE06 and then in the three other methods, and in PBEsol on a mesh, in VASP (216 atoms): 4,957 s on 32 vCPUs (Intel Xeon)."]}